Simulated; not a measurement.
{"formula": "Mo4Mn2Al3C3", "space_group": "C2/c", "property": "Bader charges", "method": {"name": "r²SCAN, with Bader's analysis of the density", "program": "our DFT code", "known_error": "In our tests on over 100 crystals, our DFT code's and VASP's mean charges of an element differed by 0.01 e in the median, and by about 0.3 e at most, in perchlorates, where our DFT code's match a calculation with all the electrons."}, "notes": ["A Bader charge is not an oxidation state: in a salt it's usually smaller, and in an alloy it also counts how the atoms share the space.", "Our own script averages the atoms' charges, and gives any maximum of the density on a bond between two like atoms of a non-metal or metalloid to those atoms.", "Electrons between the atoms, as in an electride, count as an atom's unless the density has a maximum there.", "The remaining notes are on the crystal's structure and ground state.", "r²SCAN can give a metal moments that are too large, or that the real one lacks, and can choose the wrong order."], "structure": {"cell": {"a": 8.863, "b": 5.126, "c": 13.8, "beta": 102.4}, "sites": [["Mo", "8f", 0.1122, 0.0848, 0.088], ["Mo", "8f", 0.222, 0.0831, 0.412], ["Mn", "8f", 0.0545, 0.4155, 0.9097], ["Al", "4e", 0, 0.9189, 0.25], ["Al", "8f", 0.1671, 0.416, 0.25], ["C", "4c", 0.25, 0.25, 0], ["C", "8f", 0.0813, 0.2561, 0.4999]], "relaxed_in": "r²SCAN", "starting_structure": "a calculated one from the Open Quantum Materials Database"}, "values": {"mean_charges_e": {"Mo": 0.41, "Mn": 0.54, "Al": 0.53, "C": -1.43}, "mean_basin_volumes_Å3": {"Mo": 15.7, "Mn": 11.6, "Al": 13.1, "C": 9.3}}, "ground_state": {"method": "r²SCAN", "program": "our DFT code", "energy_above_hull_meV_per_atom": 83, "magnetic_order": "ferromagnetic"}, "run_times": {"this_property": ["Our DFT code, r²SCAN single point with Bader charges (24 atoms, 300 k-points, spin-polarised): 3.0 min on 16 vCPUs (Intel Xeon)."]}}